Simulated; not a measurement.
{"formula": "Ca2Ge", "space_group": "Pnma", "property": "point defect", "of": {"defect": "Ga on Ge's site"}, "method": {"name": "r²SCAN supercell at one k-point, searched from several starting structures in PBEsol, corrected for its size, and set against HSE06's band edges", "program": "VASP 6.6.1, with our DFT code for the band edges and the permittivity, and pydefect 0.10.1 for the correction", "known_error": "Twenty-four acceptors' levels were 0.26 eV from measured ones on average, and mostly too deep; formation energies were 0.5 eV off for Schottky and Frenkel pairs, nearly all in halides, and a like calculation of neutral oxygen vacancies was 0.8 eV off."}, "notes": ["Charges from +1 to −1 were calculated, in a supercell of 48 atoms whose images lie 11.8 Å apart. There, at one mean-value k-point, away from Γ, VASP relaxed nine defect structures with PBEsol, and then, with r²SCAN, the best at each charge that the defect held. A relaxation stops, often at its first step in the second functional, once it is predicted to gain under 4 meV more in the first or 8 meV in the second, and that gain is counted. One that runs out of steps may have up to 50 meV left. The size correction (after Kumagai and Oba) uses a static permittivity of 23 to 27 by axis.", "Only the nearest neighbours are listed, so longer bonds may be left out."], "caution": "Some of these results are doubtful; see the notes after them.", "structure": {"cell": {"a": 7.654, "b": 4.832, "c": 9.015}, "sites": [["Ca", "4c", 0.0188, 0.25, 0.1768], ["Ca", "4c", 0.1531, 0.25, 0.5757], ["Ge", "4c", 0.2536, 0.25, 0.8966]], "relaxed_in": "r²SCAN", "starting_structure": "a calculated one from the Materials Project"}, "values": {"host_band_gap_eV": 0.74, "stable_charges": [0, -1], "transition_levels": [{"charges": "0/-1", "above_valence_band_eV": 0.24, "below_conduction_band_eV": 0.5}], "formation_energy_with_fermi_level_at_valence_band_top_eV": {"0": 0.36, "-1": 0.59}, "formation_energy_with_fermi_level_in_mid_gap_eV": 0.22, "growth_for_these_energies": {"favours_the_defect": "most", "chemical_potentials_from_elements_at_0_K_eV": {"Ga": -0.97, "Ge": -1.92}, "in_equilibrium_with": ["solid Ca₈Ga₇ (structure by analogy)", "solid Ca₂₈Ga₁₁ from the Materials Project"]}, "unpaired_electrons": {"0": 1, "-1": 0}}, "ground_state": {"method": "r²SCAN", "program": "our DFT code", "energy_above_hull_meV_per_atom": 0, "magnetic_order": "none"}, "notes_on_the_results": {"notes": ["Aligned by the mean electrostatic potential, HSE06's valence-band top lies 0.06 eV below r²SCAN's, and its conduction-band bottom 0.08 eV above r²SCAN's, whose gap is 0.60 eV with the supercell's settings. Unless it is said below, a deep level stays put while those edges move, so its depth changes by that edge's shift.", "At a charge of 0 the hole has a wide orbital made of the band's own states, so that hole's energy is counted from the valence-band top, and moves with it from r²SCAN to HSE06.", "At a charge of −1, it has 9 Ca at 2.98 to 3.56 Å, where Ge had 9 Ca at 2.99 to 3.58 Å. At a charge of 0, with one unpaired electron and 30% of the atoms' spin on one Ga, it has 9 Ca at 2.99 to 3.58 Å, where Ge had 9 Ca at 2.99 to 3.58 Å.", "The following capture's numbers are only for information, and aren't settled, since a carrier has a wide orbital, which so small a cell confines. At a charge of 0 the defect can capture an electron from the conduction-band bottom, which frees 0.50 eV. The atoms then move, by 1.3 amu^½ Å in mass-weighted distance, and give 0.11 eV to phonons, so the emission peaks at 0.40 eV. Of that relaxation, 0.06 eV is the correction for the cell's size, mostly for the ions' polarisation beyond it. The motion and its forces are only those within the cell. They relax too little within the cell for the phonons' energy to be told from noise, but by a classical estimate the band is 0.18 eV wide at half its height at 300 K. As it came, that energy is 21 meV, for a Huang–Rhys factor of 5.1, which is only for information. The two states' parabolas cross 0.36 eV up, which is the classical barrier to capture without light. Any error in HSE06's gap passes into these energies.", "With the Fermi level at the valence-band top, the formation energy is 0.45 eV at a charge of +1. By these runs that charge is never stable, and in a larger cell the defect may not keep it.", "With the Fermi level less than 0.15 eV below the conduction-band bottom its energy is below zero, so it would form until it had pushed the Fermi level back.", "Another form of this crystal is 1 meV per atom lower, so this one may be unstable to a distortion that this supercell can't hold.", "The remaining notes are on the crystal's structure and ground state.", "At its size, the gap in r²SCAN is typically 20 to 40% too narrow, by our tests, and can be under half the real one."]}, "run_times": {"this_property": ["Our DFT code, r²SCAN single point (12 atoms, 45 k-points): 9 s on 4 vCPUs (AMD EPYC).", "Our DFT code, HSE06 single point with band energies (12 atoms, 54 k-points, bands at 3 k-points): 2.9 min on 16 vCPUs (AMD EPYC).", "Our DFT code, r²SCAN single point with band energies (12 atoms, 72 k-points, bands at 4 k-points): 10 s on 4 vCPUs (AMD EPYC).", "Our DFT code, r²SCAN DFPT Γ-point phonons, permittivity and Born charges with their ground state (12 atoms, 120 k-points, further k-points of its own for the field's response): 1.8 min on 16 vCPUs (AMD EPYC).", "pydefect, finite-size charge corrections, 12 runs: 2 to 3 s each on 4 vCPUs (AMD EPYC), summing to 25 s.", "Its runs, timed or not, include those on the perfect crystal, and any on an element, but not those behind its hull of competing phases."]}}